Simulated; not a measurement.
{"material": "HfO2 with Pr on 6.25% of the cation sites and compensating vacancies on 1.56% of the O sites, stress-free", "series": ["HfO2 with 2 X on cation sites and 1 anion vacancy, in a cell of 32 formula units, stress-free: the element X changes", "Fluorite oxides with 2 Pr on cation sites and 1 anion vacancy, in a cell of 32 formula units, stress-free: the host changes", "HfO2 with 2n Pr on cation sites and n anion vacancies, in a cell of 32 formula units, stress-free: the number n changes"], "method": "Plane-wave PAW DFT in our DFT code, with static nuclei, in a neutral periodic cell of 32 formula units, Hf30Pr2O63. Structures were searched with the learned potential PET-MAD, which also proposed the steps, and relaxed on r²SCAN+rVV10's forces at the k-point (¼, ¼, ¼). Values in r²SCAN, PBEsol and LDA are each relaxed again in that functional, on its own lattice, and HSE06's are single points on the r²SCAN+rVV10 structures. Energies, gaps and charges are taken on four k-points that include Γ, after a search for lower electronic states, which also tries spin in the main method, and in the others if the gap is narrow. A gap is between the last filled and the first empty level there, a defect's included. The smooth cutoff is centred at 570 eV, or 510 eV in HSE06. The cell's edges are free and its angles held. The polar phase's long axis is a, its polar and spacer layers alternate along b, and its polar axis is c. Space groups are those of the pure oxides. The starting state was tested for a plateau by relaxing its atoms further, towards 0.001 eV/Å, and then its cell if they moved, and any fall of over 0.5 meV per formula unit was kept. The reversed states and any minimum on a route weren't tested so. The cations are in one fixed quasi-random arrangement. The 4f shell of Pr is held in the core. Coordinations are Hoppe's effective ones, with their weighted bond lengths. The dopants' and vacancies' sites aren't searched again in the reversed state, so it can differ in energy. Uniform reversal is a climbing elastic band on which the rows of anions along c are held in step, as is the ions' net shift along a and b. The atoms are otherwise free. A barrier is its top over the starting state. That top wasn't tested for a second unstable direction, so a lower way may lie beside it. The polarisation is half the charge that a reversal moves along c, by Berry phases. Those phases, and the images' and the reversed state's energies, are at (¼, ¼, ¼). The steepest slope is the field along c at which the band's own path would run downhill throughout. Nothing is relaxed in a field, so it only estimates the intrinsic coercive field. Real films switch by nuclei and moving walls, at lower fields. The free path holds no atoms, and its barrier depends on the cell's size. It was searched with PET-MAD, on which its way between the saddles rests. The other methods have only the saddle that is highest in the main one.", "known_errors": ["The checks against measurements give mean differences, for r²SCAN+rVV10 unless another method is named. Our marks were set beforehand. A value's is in brackets, and changes between compositions or stresses have to be within 50% of their size, with 80% going the right way.", "The polarisation by the tetragonal route, against spontaneous ones inferred from Y-doped HfO2 films: 12% off on 3 values (mark 20%). This met our marks.", "That polarisation, against √3 times the remanent one of (111) HfO2 films with Ce, Y or Zr: 2.1 times as large on 5 values (mark 20%); the changes are 46% off; 2 of 2 go the right way. This missed our marks. A remanent value counts only the part of a film that is polar and switches.", "The steepest slope of a uniform reversal's energy against its polarisation, on the route where it's least, against the coercive fields along c of (111) HfO2 films with Ce, Y or Zr: 7.7 times as large on 5 values (mark 50%). This missed our marks. Films switch by nuclei and moving walls.", "Barriers have no measured values. Other dopants weren't checked, nor the effects of vacancies or strain.", "VASP's r²SCAN+rVV10 differs by 4% on 22 barriers (of 74 meV per formula unit on average).", "In undoped crystals, on 24 barriers (of 106 meV per formula unit on average), the differences from the RPA are 5% for r²SCAN+rVV10, 7% for r²SCAN, 5% for PBEsol, 9% for LDA and 12% for HSE06.", "The free path is searched twice, the second time harder, and the lower sound one is kept. ", "Our DFT code warns that the Berry phases' mesh is coarse, but 2×2×4 k-points changed 15 polarisations by 0.3% at most.", "Another quasi-random arrangement of the dopants changed 48 uniform barriers by 11% on average, and 37 meV per formula unit at most."], "starting_state": {"r²SCAN+rVV10": {"a_b_c_A": [5.26, 5.042, 5.084], "volume_per_cation_site_A3": 33.71, "by_element": {"Pr": {"coordination": 6.5, "bond_A": 2.358, "bader_charge_e": 2.21}, "Hf": {"coordination": 6.6, "bond_A": 2.129, "bader_charge_e": 2.73}, "O": {"coordination": 3.3, "bond_A": 2.134, "bader_charge_e": -1.37}}, "mean_anion_shifts_from_fluorite_A": {"tetragonal_along_a": 0.348, "polar_along_c": 0.277, "antipolar_along_c": 0.278}}, "gap_eV": {"r²SCAN+rVV10": 3.89, "HSE06": 4.96}}, "uniform_reversal": {"by the tetragonal structure": {"motion": "The threefold oxygens go back through their fluorite sites, and the same layers end polar.", "barrier_meV_per_formula_unit": {"r²SCAN+rVV10": 61.7, "r²SCAN": 59.6, "PBEsol": 53.6, "LDA": 52.0, "HSE06": 53.7}, "polarisation_uC_per_cm2": {"r²SCAN+rVV10": 48.4, "r²SCAN": 46.5, "PBEsol": 48.6, "LDA": 50.8}, "steepest_slope_as_a_field_there_and_back_MV_per_cm": {"LDA": [20.3, 15.5]}, "reversed_state's_energy_meV_per_formula_unit": {"r²SCAN+rVV10": 39.8, "r²SCAN": 38.2, "PBEsol": 34.3, "LDA": 35.8}, "no_field": "In r²SCAN+rVV10, r²SCAN and PBEsol the band takes another way, or is too irregular for one.", "r²SCAN+rVV10": {"tetragonal_minimum": "a distorted one, in which only 30% of the Hf and Zr that could have eight bonds keep them", "anions'_mean_travel_against_the_cations_A": 0.533, "effective_charge_of_an_anion_over_that_travel_e": -1.94, "images": {"charge_switched_uC_per_cm2": [0.0, 3.3, 7.1, 15.8, 23.4, 29.6, 40.4, 50.2, 62.8, 72.5, 85.2, 96.8, 96.9], "energy_meV_per_formula_unit": [0.0, 16.2, 18.5, 29.6, 38.5, 42.0, 35.2, 42.7, 55.6, 61.5, 52.6, 51.3, 39.8], "largest_force_left_eV_per_A": 0.07}}, "top": {"r²SCAN+rVV10": {"a_b_c_A": [5.213, 5.092, 5.095], "volume_per_cation_site_A3": 33.81, "by_element": {"Pr": {"coordination": 7.5, "bond_A": 2.383, "bader_charge_e": 2.23}, "Hf": {"coordination": 6.3, "bond_A": 2.125, "bader_charge_e": 2.73}, "O": {"coordination": 3.2, "bond_A": 2.134, "bader_charge_e": -1.37}}, "mean_anion_shifts_from_fluorite_A": {"tetragonal_along_a": 0.273, "polar_along_c": -0.113, "antipolar_along_c": -0.078}}, "gap_eV": {"r²SCAN+rVV10": 4.73, "HSE06": 5.88}}}, "with the layers changing roles": {"motion": "The spacer layers turn polar as the polar ones turn into spacers. Halfway is the Pbcn structure, or the tetragonal one where the antipolar shift vanishes.", "barrier_meV_per_formula_unit": {"r²SCAN+rVV10": 86.4, "r²SCAN": 61.9, "PBEsol": 83.1, "HSE06": 50.6}, "HSE06_along_the_band": {"about": "The r²SCAN+rVV10 top is image 8, where the start is 0. HSE06 was run on each inner image whose r²SCAN+rVV10 energy over the start is positive and exceeds 80% of HSE06's at that top, and its highest counts as its top. Its own path wasn't relaxed.", "energy_by_image_meV_per_formula_unit": {"2": 27.1, "3": 39.2, "4": 33.4, "5": 25.8, "6": 24.8, "7": 34.7, "8": 47.1, "9": 50.6, "10": 41.6}}, "another_way": "In r²SCAN+rVV10 this band keeps an antipolar shift halfway, as the Pbcn structure does. A second band to the same state, begun by the tetragonal structure, has a barrier of 69.1 meV per formula unit. So this route's other values aren't for the lowest way to that state.", "polarisation_uC_per_cm2": {"r²SCAN+rVV10": 48.0, "r²SCAN": 45.5, "PBEsol": 47.9, "LDA": 50.4}, "steepest_slope_as_a_field_there_and_back_MV_per_cm": {"r²SCAN+rVV10": [15.6, 12.0], "r²SCAN": [12.3, 9.3], "PBEsol": [14.9, 11.6]}, "reversed_state's_energy_meV_per_formula_unit": {"r²SCAN+rVV10": 26.2, "r²SCAN": 24.4, "PBEsol": 24.0, "LDA": 26.2}, "no_field": "In LDA the band takes another way, or is too irregular for one.", "antipolar_shift_near_halfway_A": {"r²SCAN+rVV10": 0.33, "r²SCAN": 0.36, "PBEsol": 0.32, "LDA": 0.04}, "r²SCAN+rVV10": {"anions'_mean_travel_against_the_cations_A": 0.529, "effective_charge_of_an_anion_over_that_travel_e": -1.94, "images": {"charge_switched_uC_per_cm2": [0.0, 9.7, 19.8, 29.4, 38.4, 42.9, 47.3, 51.9, 58.3, 66.6, 75.9, 86.5, 96.0], "energy_meV_per_formula_unit": [0.0, 14.4, 46.8, 71.2, 78.5, 77.9, 78.4, 82.9, 86.5, 80.9, 62.1, 36.4, 26.2], "largest_force_left_eV_per_A": 0.06}}, "top": {"r²SCAN+rVV10": {"a_b_c_A": [5.498, 5.035, 5.142], "volume_per_cation_site_A3": 35.59, "by_element": {"Pr": {"coordination": 6.3, "bond_A": 2.361, "bader_charge_e": 2.22}, "Hf": {"coordination": 5.8, "bond_A": 2.086, "bader_charge_e": 2.73}, "O": {"coordination": 2.9, "bond_A": 2.094, "bader_charge_e": -1.37}}, "mean_anion_shifts_from_fluorite_A": {"tetragonal_along_a": 0.453, "polar_along_c": -0.049, "antipolar_along_c": 0.298}}, "gap_eV": {"r²SCAN+rVV10": 4.01, "HSE06": 5.1}}}, "across the cation planes": {"motion": "The threefold oxygens go on through a plane of cations, by the Pbcm structure. That moves charge the opposite way to the other two routes.", "barrier_meV_per_formula_unit": {"r²SCAN+rVV10": 153.8, "r²SCAN": 165.0, "PBEsol": 153.7, "LDA": 151.3, "HSE06": 180.5}, "polarisation_uC_per_cm2": {"r²SCAN+rVV10": 66.4, "r²SCAN": 67.8, "PBEsol": 66.6, "LDA": 66.2}, "steepest_slope_as_a_field_there_and_back_MV_per_cm": {"r²SCAN+rVV10": [18.2, 17.6], "r²SCAN": [18.7, 18.4], "PBEsol": [18.1, 18.0], "LDA": [19.0, 18.4]}, "reversed_state's_energy_meV_per_formula_unit": {"r²SCAN+rVV10": 5.4, "r²SCAN": 5.6, "PBEsol": 4.7, "LDA": 4.5}, "r²SCAN+rVV10": {"anions'_mean_travel_against_the_cations_A": 0.694, "effective_charge_of_an_anion_over_that_travel_e": -2.04, "images": {"charge_switched_uC_per_cm2": [0.0, 7.6, 17.5, 31.0, 47.8, 67.0, 85.1, 101.5, 115.1, 125.5, 132.7], "energy_meV_per_formula_unit": [0.0, 10.4, 46.7, 91.4, 135.1, 153.8, 137.0, 94.7, 45.5, 5.4], "largest_force_left_eV_per_A": 0.06}}, "top": {"r²SCAN+rVV10": {"a_b_c_A": [5.286, 4.99, 5.01], "volume_per_cation_site_A3": 33.04, "by_element": {"Pr": {"coordination": 6.7, "bond_A": 2.387, "bader_charge_e": 2.21}, "Hf": {"coordination": 6.2, "bond_A": 2.114, "bader_charge_e": 2.71}, "O": {"coordination": 3.1, "bond_A": 2.11, "bader_charge_e": -1.36}}, "mean_anion_shifts_from_fluorite_A": {"tetragonal_along_a": 0.353, "polar_along_c": 0.619, "antipolar_along_c": 0.619}}, "gap_eV": {"r²SCAN+rVV10": 3.89, "HSE06": 4.92}}}}, "easiest_uniform_route": {"r²SCAN+rVV10": "by the tetragonal structure", "r²SCAN": "by the tetragonal structure", "PBEsol": "by the tetragonal structure", "HSE06": "with the layers changing roles", "note": "r²SCAN+rVV10 counts the second band with the layers changing roles. The other methods have only the first bands."}, "lowest_free_path_found": {"search": "PET-MAD relaxed 14 paths, towards 3 reversed states. The one that was kept, by its r²SCAN+rVV10 top, began as the route across the cation planes, taken by single rows of oxygen. It has 7 high summits in PET-MAD, of which r²SCAN+rVV10 refined 1. No path began from the second, lower band with the layers changing roles, which might have led to a lower one.", "barrier_meV_per_formula_unit": {"r²SCAN+rVV10": 45.7, "r²SCAN": 51.3, "PBEsol": 46.2, "LDA": 44.4}, "PET-MAD": {"deepest_well_on_the_way_under_both_polar_states_meV_per_formula_unit": 7}, "r²SCAN+rVV10": {"barrier_eV_per_cell": 1.46, "barrier_over_the_lowest_uniform_one": 0.74, "rows_of_oxygen_at_the_top": {"under a fifth of the way": 4, "on their way": 4, "over four fifths of the way": 0}}, "top": {"r²SCAN+rVV10": {"a_b_c_A": [5.244, 5.015, 5.073], "volume_per_cation_site_A3": 33.36, "by_element": {"Pr": {"coordination": 6.3, "bond_A": 2.362, "bader_charge_e": 2.21}, "Hf": {"coordination": 6.6, "bond_A": 2.129, "bader_charge_e": 2.72}, "O": {"coordination": 3.3, "bond_A": 2.131, "bader_charge_e": -1.37}}, "mean_anion_shifts_from_fluorite_A": {"tetragonal_along_a": 0.348, "polar_along_c": 0.478, "antipolar_along_c": 0.482}}, "gap_eV": {"r²SCAN+rVV10": 4.03, "HSE06": 5.09}}}, "changes": {"from": "HfO2, stress-free", "the barrier to uniform reversal by the tetragonal structure, in meV per formula unit": {"r²SCAN+rVV10": -23.9, "r²SCAN": -25.0, "PBEsol": -26.2, "LDA": -26.9, "HSE06": -26.5, "methods_agree_on_the_sign": "yes"}, "the barrier to uniform reversal with the layers changing roles, in meV per formula unit": {"r²SCAN+rVV10": -6.4, "r²SCAN": -3.6, "PBEsol": -7.2, "HSE06": -1.4, "methods_agree_on_the_sign": "too close to tell among these, but there is no value in LDA"}, "the barrier to uniform reversal across the cation planes, in meV per formula unit": {"r²SCAN+rVV10": -13.9, "r²SCAN": -17.0, "PBEsol": -16.8, "LDA": -14.9, "HSE06": -19.6, "methods_agree_on_the_sign": "yes"}, "the barrier on the lowest free path found, in meV per formula unit": {"r²SCAN+rVV10": -15.2, "r²SCAN": -14.1, "PBEsol": -13.8, "LDA": -15.3, "methods_agree_on_the_sign": "yes"}, "the polarisation that reverses by the tetragonal structure, in μC/cm²": {"r²SCAN+rVV10": -5.5, "r²SCAN": -5.7, "PBEsol": -5.8, "LDA": -6.1, "methods_agree_on_the_sign": "yes"}, "the polarisation that reverses across the cation planes, in μC/cm²": {"r²SCAN+rVV10": -1.8, "r²SCAN": -1.5, "PBEsol": -1.1, "LDA": -1.2, "methods_agree_on_the_sign": "yes"}}, "r²SCAN+rVV10_structure_at_the_top_by_the_tetragonal_structure": {"cell_A": [[10.426, 0.0, 0.0], [0.0, 10.183, 0.0], [0.0, 0.0, 10.191]], "fractional_positions": {"Pr": "0.9977 0.0085 0.0222; 0.2579 0.4935 0.2654", "Hf": "0.9909 0.0008 0.5265; 0.0116 0.2462 0.2754; 0.0009 0.2612 0.7721; 0.9945 0.5139 0.0235; 0.9909 0.5025 0.5248; 0.0080 0.7467 0.2774; 0.9996 0.7490 0.7731; 0.2446 0.9909 0.2770; 0.2595 0.0123 0.7765; 0.2394 0.2564 0.0120; 0.2476 0.2475 0.5271; 0.2583 0.5124 0.7791; 0.2465 0.7612 0.0201; 0.2401 0.7402 0.5271; 0.5088 0.9872 0.0062; 0.4849 0.9987 0.5211; 0.5106 0.2546 0.2887; 0.5041 0.2549 0.7782; 0.5124 0.5064 0.0212; 0.4953 0.5069 0.5319; 0.5111 0.7395 0.2813; 0.5057 0.7476 0.7708; 0.7533 0.0057 0.2813; 0.7587 0.0143 0.7764; 0.7367 0.2482 0.0379; 0.7462 0.2432 0.5318; 0.7584 0.4969 0.2755; 0.7573 0.5047 0.7783; 0.7432 0.7522 0.0292; 0.7447 0.7476 0.5237", "O": "0.1621 0.1294 0.1505; 0.0948 0.0949 0.3846; 0.1511 0.1013 0.6333; 0.1193 0.1353 0.8813; 0.0936 0.3657 0.1241; 0.1559 0.3362 0.3806; 0.0866 0.3487 0.6172; 0.1558 0.3746 0.8742; 0.1442 0.6243 0.1228; 0.0989 0.6102 0.3932; 0.1476 0.5993 0.6363; 0.1045 0.6228 0.8833; 0.1094 0.8631 0.1487; 0.1631 0.8482 0.3830; 0.0772 0.8444 0.6198; 0.1553 0.8698 0.8771; 0.3674 0.3125 0.1505; 0.3531 0.1284 0.3863; 0.3984 0.1294 0.6544; 0.3638 0.1273 0.9153; 0.4130 0.3761 0.4066; 0.3414 0.3796 0.6454; 0.4044 0.3875 0.8952; 0.4067 0.6308 0.1405; 0.3678 0.6386 0.4072; 0.3948 0.6293 0.6539; 0.3574 0.6375 0.8983; 0.3432 0.9197 0.1113; 0.4120 0.8904 0.3659; 0.3303 0.8881 0.6222; 0.4052 0.8862 0.8670; 0.6177 0.1145 0.1532; 0.6054 0.1114 0.4063; 0.6441 0.1234 0.6544; 0.6088 0.1298 0.9013; 0.6022 0.3734 0.1507; 0.6626 0.3547 0.3888; 0.5947 0.3715 0.6468; 0.6554 0.3785 0.9008; 0.6546 0.6159 0.1468; 0.6084 0.6047 0.3967; 0.6466 0.6211 0.6488; 0.6067 0.6269 0.8964; 0.5838 0.8507 0.1287; 0.6597 0.8538 0.3779; 0.5820 0.8610 0.6268; 0.6488 0.8795 0.8908; 0.8726 0.1438 0.1591; 0.8523 0.1264 0.4067; 0.8985 0.1299 0.6513; 0.8506 0.1501 0.8935; 0.8454 0.3940 0.1264; 0.9096 0.3818 0.3825; 0.8424 0.3818 0.6398; 0.9119 0.3998 0.8770; 0.8979 0.6377 0.1490; 0.8534 0.6267 0.4011; 0.8936 0.6295 0.6495; 0.8524 0.6353 0.9009; 0.8311 0.8889 0.1346; 0.9086 0.8845 0.3763; 0.8281 0.8956 0.6202; 0.8942 0.8840 0.8646"}}, "notes_on_the_results": {"doubts": ["In LDA the band with the layers changing roles settled on another way than in r²SCAN+rVV10, so its top (61.8 meV per formula unit) isn't counted as this route's barrier."]}, "run_times": ["tighter r²SCAN+rVV10 relaxations of the phases in our DFT code, 15 runs (95 atoms): 66 to 116 s each on 8 vCPUs (AMD EPYC 9755).", "one route's r²SCAN+rVV10 relaxations and elastic bands in our DFT code, with starts and steps from PET-MAD, 5 runs (95 atoms): 725 to 1,804 s each on 8 vCPUs (AMD EPYC 9755).", "a search for paths with PET-MAD, and its r²SCAN+rVV10 saddles in our DFT code, 2 runs (95 atoms): 1,938 to 2,880 s each on 16 vCPUs (AMD EPYC 9755).", "r²SCAN+rVV10 single points in our DFT code, with a search for lower electronic states and Bader charges (95 atoms): 2,256 s on 8 vCPUs (AMD EPYC 9755).", "the phases, bands and saddle relaxed again in r²SCAN, in our DFT code, with steps from PET-MAD (95 atoms): 2,764 s on 8 vCPUs (AMD EPYC 9755).", "tighter r²SCAN relaxations of the phases in our DFT code (95 atoms): 340 s on 8 vCPUs (AMD EPYC 9755).", "r²SCAN single points in our DFT code, with a search for lower electronic states (95 atoms): 1,069 s on 8 vCPUs (AMD EPYC 9755).", "the phases, bands and saddle relaxed again in PBEsol, in our DFT code, with steps from PET-MAD (95 atoms): 2,182 s on 8 vCPUs (AMD EPYC 9755).", "tighter PBEsol relaxations of the phases in our DFT code (95 atoms): 241 s on 8 vCPUs (AMD EPYC 9755).", "PBEsol single points in our DFT code, with a search for lower electronic states (95 atoms): 654 s on 8 vCPUs (AMD EPYC 9755).", "the phases, bands and saddle relaxed again in LDA, in our DFT code, with steps from PET-MAD (95 atoms): 3,528 s on 8 vCPUs (AMD EPYC 9755).", "tighter LDA relaxations of the phases in our DFT code (95 atoms): 184 s on 8 vCPUs (AMD EPYC 9755).", "LDA single points in our DFT code, with a search for lower electronic states (95 atoms): 784 s on 8 vCPUs (AMD EPYC 9755).", "HSE06 single points in our DFT code, with a search for lower electronic states, 2 runs (95 atoms): 82 to 95 s each on one H100.", "r²SCAN+rVV10 single points in our DFT code, with a search for lower electronic states and Berry phases (95 atoms): 3,684 s on 8 vCPUs (AMD EPYC 9755).", "r²SCAN single points in our DFT code, with a search for lower electronic states and Berry phases (95 atoms): 3,407 s on 8 vCPUs (AMD EPYC 9755).", "PBEsol single points in our DFT code, with a search for lower electronic states and Berry phases (95 atoms): 2,004 s on 8 vCPUs (AMD EPYC 9755).", "LDA single points in our DFT code, with a search for lower electronic states and Berry phases (95 atoms): 2,102 s on 8 vCPUs (AMD EPYC 9755).", "r²SCAN+rVV10 single points in our DFT code, with a search for lower electronic states, 3 runs (95 atoms): 291 to 387 s each on 8 vCPUs (AMD EPYC 9755)."]}